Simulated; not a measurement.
{"formula": "SrPt2Zn3", "space_group": "P6/mmm", "property": "electric field gradients and quadrupole couplings", "method": {"name": "r²SCAN", "program": "dft", "known_error": "These runs use's own PAW data, which differ from the ground state's."}, "notes": ["The gradients are for atoms at rest. Vzz is the tensor's principal value of largest size. A coupling is the size of eQVzz/h, for the isotope's tabulated quadrupole moment Q (Stone, IAEA, INDC(NDS)-0833, 2021). A site's number counts its element's sites in the structure's order.", "Spin–orbit coupling is left out, which can move the gradients at and beside Pt. In our tests it moved some heavy elements' by next to nothing, and Bi's in Bi₂Se₃ by over half.", "We haven't compared a gradient at Pt with measurement, so the known error doesn't cover it."], "caution": "Some of these results are doubtful; see the notes after them.", "values": {"sites": {"Sr1": {"Vzz_1e21_V_per_m2": 11.7, "asymmetry": 0.0, "isotope": "87Sr", "quadrupole_coupling_size_MHz": 86.4, "highest_NQR_line_MHz": 14.4}, "Sr2": {"Vzz_1e21_V_per_m2": -3.84, "asymmetry": 0.0, "isotope": "87Sr", "quadrupole_coupling_size_MHz": 28.3, "highest_NQR_line_MHz": 4.72}, "Pt": {"Vzz_1e21_V_per_m2": 17.7, "asymmetry": 0.17, "Vzz_axis": "at right angles to c"}, "Zn1": {"Vzz_1e21_V_per_m2": 11.1, "asymmetry": 0.4, "isotope": "67Zn", "quadrupole_coupling_size_MHz": 32.9, "highest_NQR_line_MHz": 9.58}, "Zn2": {"Vzz_1e21_V_per_m2": 10.4, "asymmetry": 0.23, "isotope": "67Zn", "quadrupole_coupling_size_MHz": 30.6, "highest_NQR_line_MHz": 9.07}}}, "structure": {"cell": {"a": 9.489, "c": 4.247}, "sites": [["Sr", "1a", 0, 0, 0], ["Sr", "2d", "1/3", "2/3", 0.5], ["Pt", "6l", 0.1859, 0.3718, 0], ["Zn", "3f", 0.5, 0, 0], ["Zn", "6k", 0.2878, 0, 0.5]], "relaxed_in": "r²SCAN", "starting_structure": "a guess, made by putting other elements into another crystal's structure, and relaxing or resizing it with learned potentials"}, "ground_state": {"method": "r²SCAN", "program": "dft", "energy_above_hull_meV_per_atom": 0, "magnetic_order": "none"}, "notes_on_the_results": {"notes": ["At Pt, a coarser mesh of k-points changes the gradient by 7%.", "By Löwdin's projections in the DFT code, Pt's d orbitals hold 9.30 electrons, and dxy + dx²−y² − (dxz + dyz)/2 − dz² is −0.06, with z along the axis of Vzz. These counts move charge from anions to cations, so they compare only between sites with like neighbours, and to about 0.03 electron. A positive imbalance makes Vzz more positive, but uneven p orbitals, which aren't counted, often outweigh it.", "The gradient at Pt is what is left of large parts that cancel.", "At Sr1, Sr2, Zn1 and Zn2, a coarser mesh of k-points may change the gradient by up to a quarter, or by 0.04 × 10²¹ V/m² where it is small.", "The remaining notes are on the crystal's structure and ground state.", "Learned potentials relaxed some other structures of this formula and put them higher, and DFT didn't calculate them, so one may still be lower."]}, "run_times": {"this_property": ["r²SCAN single point with electric field gradients (18 atoms, 735 k-points): 82 s on 4 vCPUs (Intel Xeon).", "r²SCAN single point with electric field gradients on a coarser k-mesh as a check (18 atoms, 324 k-points): 26 s on 4 vCPUs (Intel Xeon).", "r²SCAN single point (18 atoms, 324 k-points): 75 s on 4 vCPUs (AMD EPYC).", "Together these used 12 vCPU-minutes."]}}